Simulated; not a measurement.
{"formula": "Ni3InTe2", "space_group": "I4/mmm", "property": "optical response and colour of a metal", "method": {"name": "r²SCAN", "program": "dft", "known_error": "In our tests on 21 metals, its reflectance near 633 nm missed the measured one by 4 percentage points in the median, but by 19 to 28 in copper, TiN and AuAl₂, and in an earlier test by 38 in VN."}, "notes": ["The spectrum is that of independent particles, without local fields or spin–orbit coupling. The free electrons' damping isn't calculated, but taken as 0.1 eV. The transitions between bands are smeared by 0.1 eV, and their lifetimes, which would smooth peaks and dips, are left out.", "A reflectance is a flat surface's at normal incidence, and the colour is that of its mirror reflection in daylight. They and ε are means over polarisations. The film is free-standing and has that mean ε, and the sunlight is AM1.5G. The sphere is far smaller than the wavelength, and a value for a range is a mean over photon energy.", "These are the figures of the magnetic order that is given, and can change much with that order. The plasma energy and colour can be far off if the moments are false.", "The lowest plasmon is taken as the first energy at which ε₁ rises through zero with an ε₂ under 2, or under 5 if that zero is sharp. The strongest peak of energy loss can lie far higher. Over 8 eV ε₁ often grazes zero, so the plasmon can be many eV wide, and another zero could have counted. Its energy hasn't been tested against measurement."], "caution": "The crystal's structure or ground state is in some doubt; see the notes after the results.", "values": {"unscreened_plasma_energy_of_free_electrons_eV": 4.31, "least_unscreened_plasma_energy_over_polarisations_eV": 3.08, "polarisation_of_plasmon_and_onset": "across c", "lowest_plasmon_eV": 15.77, "interband_onset_eV": null, "reflectance_percent": {"450 nm": 53, "550 nm": 55, "633 nm": 54, "650 nm": 54}, "permittivity_at_633_nm": {"ε1": 1.5, "ε2": 19}, "interband_ε2": {"0.5 eV": 57, "0.75 eV": 32, "1 eV": 24, "1.25 eV": 20, "1.5 eV": 16, "2 eV": 19, "3 eV": 10, "5 eV": 6.3}, "colour_CIELAB": {"L*": 78, "a*": 0, "b*": 1, "C*": 1}, "sunlight_absorbed_by_an_opaque_piece_percent": 42, "daylight_through_a_10_nm_film_percent": 25, "width_of_hyperbolic_range_eV": 0.0, "absorption_of_a_small_sphere_in_water_um2_per_um3": {"400 to 700 nm": 19, "700 to 1350 nm": 6.5}, "mean_interband_ε2_from_800_to_2500_nm": 27}, "structure": {"cell": {"a": 3.767, "c": 16.502}, "sites": [["Ni", "2a", 0, 0, 0], ["Ni", "4d", 0, 0.5, 0.25], ["In", "2b", 0, 0, 0.5], ["Te", "4e", 0, 0, 0.1504]], "relaxed_in": "r²SCAN", "starting_structure": "a calculated one from the Alexandria database"}, "ground_state": {"method": "r²SCAN", "program": "dft", "energy_above_hull_meV_per_atom": 91, "magnetic_order": "ferromagnetic", "kind_of_order_is_decided_in_this_method": false}, "notes_on_the_results": {"notes": ["The free electrons' plasma energy is 4.31 eV (4.8 across c and 3.1 along c). The plasmon is given for light polarised across c, where the crystal conducts best. That polarisation's ε₁ first rises through zero at 4.10 eV, but with an ε₂ of 5.9 that is too damped to count as a plasmon. The lowest zero that is sharp, or has little loss, is the plasmon at 15.77 eV.", "For light polarised across c, the ε₂ of the transitions between bands is already over 1 at 0.3 eV, the lowest energy that is looked at, so no onset is given. A clear window, in which it stays under 1 just above the plasmon, is looked for only where the plasmon lies under 5 eV.", "At 633 nm, by axis, ε is −3.1 + 14i across c and 11 + 27i along c.", "The absorption of a small sphere of it in water has no strong, clear peak between 0.5 and 5 eV, but rises to 63 μm² per μm³ by 5 eV. The sphere's plasmon needs ε₁ near −3.5 and a small ε₂.", "From 1.04 eV to 2.18 eV, ε₁ is negative for one polarisation and positive for another, and that is the widest of several such stretches. But to count as hyperbolic it has to be larger in size than ε₂ in both, and no such range is 0.05 eV wide. Within that stretch it comes nearest at 1.28 eV, where ε is −15 + 21i across c and 11 + 18i along c.", "The remaining notes are on the crystal's structure and ground state.", "The magnetic order is undecided, since the lowest states are too close to rank with confidence. DFT often gives a metal weak moments that the real one lacks, so this one's may not be real."]}, "run_times": {"this_property": ["r²SCAN single point with independent-particle optics (6 atoms, 784 k-points, 392-point k-mesh for the optics, 102 bands, k·p interpolation between the k-points, spin-polarised): 86 s on 4 vCPUs (AMD EPYC)."]}}